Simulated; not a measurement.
{"material": "amorphous Hf₄₈Zr₂₉La₂₃ oxide", "family": "amorphous high-κ oxides", "design": {"base": "Hf", "second": "Zr", "second_percent": 29, "third": "La", "third_percent": 23, "fourth": null, "fourth_percent": 0, "nitrogen": 0}, "nominal_atomic_percent": {"Hf": 16.64, "La": 7.97, "O": 65.34, "Zr": 10.05}, "method": "The learned potential PET-MAD-S 1.6 cooled 6 melts of about 100 atoms (starting temperature 4100 to 4500 K) at 90 to 290 K/ps, with its pressure corrected to DFT's, to 45% of their starting temperature, and then to 300 K in a few ps. r²SCAN+rVV10 then relaxed each glass's atoms and volume at 0 K. Springs kept the hot anions from pairing. So fast a quench leaves more disorder than a real glass has, and the composition may really crystallise or unmix. VASP then calculated the cells in r²SCAN+rVV10 at one k-point, without spin. A cell counts as relaxed if no force is over 0.15 eV/Å. A learned potential proposes how the ions follow a strain or a field, and directions in which it slides are pinned. That can leave one cell's modulus a fifth too high. The moduli are Voigt's averages, an upper bound. Neighbours are counted within 1.32 times the cation's usual distance to its three nearest anions, and their means are over the cations. The mean bond length averages each kind of bond's median. The formation energy is from the elements' crystals and molecules, whose runs had their own cutoff and k-meshes, with no correction. The electrons' responses are plain r²SCAN's. The spectrum is of independent electrons on a finer mesh, with the empty bands raised by HSE06's shift. Tauc's line is fitted where α is 30,000 to 200,000 per cm, and no gap is given where it ends well below the cells' lowest transitions. The index is at 633 nm, from ε∞ in a finite field, with that spectrum's dispersion.", "check_against_measurements": {"summary": "Against measurements on dense films and bulk glasses of oxides and oxynitrides, this method's mean error, and its root-mean-square error in a change, were: density 1% low and 5% (45 cases); Young's modulus 18% low and 21% (29 cases); index 1% high and 3% (34 cases); dielectric constant κ 3% low and 37% (76 cases); Tauc gap 13% low and 23% (31 cases, and 1 with no value). Over amorphous materials of all sorts, they were 1% high and 2% for 50 bond lengths, and 1% high and 13% for 53 coordination numbers. No formation energy or thermal conductivity was compared.", "properties": {"density": {"bar": "met", "least_change_taken_as_resolved": "12%"}, "Young's modulus": {"bar": "missed, with an error in a change of 21% (23% among films), against a bar of 11% and 64% for predicting no change", "least_change_taken_as_resolved": "26%"}, "refractive index": {"bar": "missed, with an error in a change of 4.1% among films, against a bar of 3.5% and 19% for predicting no change", "least_change_taken_as_resolved": "7%"}, "dielectric constant κ": {"bar": "missed, with an error in a change of 37% (45% among films), against a bar of 15% and 90% for predicting no change", "least_change_taken_as_resolved": "57%"}, "Tauc gap": {"bar": "missed, with an error in a change of 23%, against a bar of 9% and 39% for predicting no change", "least_change_taken_as_resolved": "26%"}, "mean bond length": {"bar": "missed, with an error in a change of 2.7% among films, against a bar of 2% and 22% for predicting no change", "least_change_taken_as_resolved": "4%"}, "mean coordination number": {"bar": "missed, with an error in a change of 13% (15% among films), against a bar of 10% and 69% for predicting no change", "least_change_taken_as_resolved": "17%"}}}, "density_g_per_cm3": {"mean": 7.464, "standard_error": 0.063, "cells": 6}, "youngs_modulus_gpa": {"mean": 125.867, "standard_error": 2.821, "cells": 6}, "refractive_index": {"mean": 2.101, "standard_error": 0.011, "cells": 4}, "static_dielectric_constant": {"mean": 21.074, "standard_error": 1.173, "cells": 4}, "tauc_gap_ev": {"mean": 5.227, "standard_error": 0.042, "cells": 4}, "mean_coordination": {"mean": 6.505, "standard_error": 0.04, "cells": 6}, "mean_bond_length_angstrom": {"mean": 2.208, "standard_error": 0.004, "cells": 6}, "formation_energy_ev_per_atom": {"mean": -3.731, "standard_error": 0.007, "cells": 6}, "reuss_lower_bound_on_youngs_modulus_gpa": 104.447, "neighbours": {"Hf": {"O": {"number": 6.23, "median_distance_angstrom": 2.098}}, "La": {"O": {"number": 7.479, "median_distance_angstrom": 2.497}}, "O": {"Hf": {"number": 1.589, "median_distance_angstrom": 2.098}, "La": {"number": 0.916, "median_distance_angstrom": 2.497}, "Zr": {"number": 0.946, "median_distance_angstrom": 2.112}}, "Zr": {"O": {"number": 6.183, "median_distance_angstrom": 2.112}}}, "spectrum": {"note": "Near and below the gap it includes the defect states that so fast a quench leaves.", "photon_energy_ev": [4.2, 4.7, 5.2, 5.7, 6.2, 6.7, 7.2, 7.7, 8.2], "epsilon_2": [0.0, 0.0, 0.021, 0.315, 1.185, 2.734, 4.123, 4.913, 5.248]}, "notes_on_the_results": {"remarks": ["1 of the 6 melts showed Bragg peaks at first, and ended amorphous only when cooled again, faster.", "HSE06's highest filled and lowest empty levels at Γ, which may be a defect's, lie 4.94, 5.02, 5.20, 5.26 eV apart in the cells. It puts the six levels on each side of the gap 1.13 eV further apart, on average, than r²SCAN does.", "Tauc's line is fitted to the cells' mean r²SCAN spectrum of independent electrons, raised by that much, where α is 30,000 to 200,000 cm⁻¹. α first reaches 10,000 cm⁻¹ at 5.45 eV and 100,000 cm⁻¹ at 6.10 eV.", "The cells' own indices are 2.074, 2.117, 2.092, 2.120, and those cells' mean density is 7.504 g/cm³."]}, "run_times": ["melt and quench on the learned potential PET-MAD-S 1.6 (with VASP's single points, to correct its pressure), 6 runs (98 to 101 atoms): 4,096 to 18,028 s each on 4 vCPUs (AMD EPYC, Intel Xeon).", "r²SCAN+rVV10 relaxation in VASP, 6 runs (98 to 101 atoms): 769 to 5,463 s each on 16 vCPUs (AMD EPYC, Intel Xeon).", "r²SCAN response to a field in VASP, 4 runs (98 to 101 atoms): 1,877 to 3,879 s each on 16 vCPUs (AMD EPYC, Intel Xeon).", "r²SCAN+rVV10 force constants in VASP, 4 runs (98 to 101 atoms): 734 to 1,365 s each on 16 vCPUs (AMD EPYC, Intel Xeon).", "r²SCAN+rVV10 elastic constants in VASP, 6 runs (98 to 101 atoms): 1,213 to 2,364 s each on 16 vCPUs (AMD EPYC, Intel Xeon).", "HSE06 levels in VASP, 4 runs (98 to 101 atoms): 311 to 675 s each on 16 vCPUs (AMD EPYC, Intel Xeon).", "r²SCAN optical spectrum in VASP, 4 runs (98 to 101 atoms): 1,131 to 2,280 s each on 16 vCPUs (AMD EPYC, Intel Xeon)."]}